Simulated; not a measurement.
{"formula": "PbGaSbO6", "space_group": "P-31c", "property": "spin–orbit splittings at the band edges", "method": {"name": "r²SCAN with spin–orbit coupling", "program": "dft", "known_error": "In our tests on 11 semiconductors with no atom heavier than tellurium, r²SCAN's split-off energies were typically 5% under the measured ones (in Carrier and Wei, arXiv:cond-mat/0403409), while its gaps are usually too narrow, and its spin splittings have had only one test against measurement (Sakano et al., arXiv:1205.3005)."}, "notes": ["The bands, and so the gap, were made self-consistent with spin–orbit coupling, with no atom moved.", "The crystal has an inversion, which with time reversal keeps every level twofold, so no band's spins are split.", "Coordinates of k are in the reciprocal axes of the conventional cell."], "caution": "The crystal's structure or ground state is in some doubt; see the notes after the results.", "values": {"r²SCAN_gap_without_the_coupling_eV": 0.44, "r²SCAN_gap_with_the_coupling_eV": 0.47, "valence_top_at": "near k = (0.58, −0.19, 0.35)", "conduction_bottom_at": "Γ", "valence_spin_splitting_meV": 0, "valence_spin_splitting_coefficient_α_eV_Å": 0, "conduction_spin_splitting_meV": 0, "conduction_spin_splitting_coefficient_α_eV_Å": 0}, "structure": {"cell": {"a": 5.154, "c": 9.181}, "sites": [["Pb", "2b", 0, 0, 0], ["Ga", "2c", "1/3", "2/3", 0.25], ["Sb", "2d", "2/3", "1/3", 0.25], ["O", "12i", 0.0012, 0.3553, 0.1338]], "relaxed_in": "r²SCAN", "starting_structure": "a calculated one from the Alexandria database"}, "ground_state": {"method": "r²SCAN", "program": "dft", "energy_above_hull_meV_per_atom": 22, "magnetic_order": "none"}, "notes_on_the_results": {"notes": ["Without the coupling, neither edge is a threefold level that lies clear of the other bands, so no split-off energy is given.", "The remaining notes are on the crystal's structure and ground state.", "In r²SCAN, a gap as narrow as this crystal's is often half the real one, or less."]}, "run_times": {"this_property": ["r²SCAN+SOC single point with band energies (18 atoms, 75 k-points, with a search for the band edges over many further k-points): 19 s on 16 vCPUs (Intel Xeon)."]}}